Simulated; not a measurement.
{"material": "amorphous SiO₂/largely crystalline HfO₂ with an oxide layer of 75% Nb and 25% Dy", "family": "dipole layers between amorphous silica and largely crystalline hafnia", "design": {"dopant": "Dy", "codopant": "Nb", "share": 75}, "added_cations_1e14_per_cm2": {"Dy": 1.81, "Nb": 5.44}, "method": "Learned potentials made this structure. NEP89 quenched the two films, and PET-MAD relaxed them, and then, with every mass set to 25 u, melted the middle of the stack at 5000 K, held it at 3200 K for 4.5 ps, cooled it to 1400 K in 9 ps and then to 100 K, and relaxed it. r²SCAN in our DFT code at 500 eV (PAW, Γ point, dipole correction) then relaxed it for up to 12 steps, towards 0.12 eV/Å. Atoms tagged 0 stayed where the potentials put them, and those tagged 2 moved as one body. The undoped stacks' and crystalline oxides' values were calculated beforehand in our DFT code, with the same PAW files. A threshold shift is the vacuum step of a blank, which is the same stack with a layer of HfO₂, less this stack's. The learned potential is poor for open 4f shells, so it melted Y in place of Dy, and only the DFT relaxation tells the two apart. There Dy is trivalent, with its 4f electrons held in the core, so their levels are left out of the gap.", "check_against_measurements": "This method missed its check: for six elements, differences between mean shifts were 0.32 V off, where 0.25 was allowed and predicting no change gives 0.44. That supports a large change's direction, and not its size. The other quantities are unchecked. Measured with Dy alone, in other stacks: about −0.25 V from a 1 nm cap, of which an unknown share reached the interface (Van Elshocht et al., Journal of Vacuum Science and Technology B 27, 209, 2009). No measured shift was compared for Nb.", "limits": "There is no silicon channel, gate metal or fixed charge, and the layer was put at the interface by hand. The potentials have no explicit long-range electrostatics. PET-MAD's energies favour large dipoles more than r²SCAN's do, so it probably exaggerates differences between layers. The slab's free faces can set its gap. The melt's height is fixed by an assumed volume for each oxide, which the added thickness mostly repeats.", "note": "This is one small glass. Its step scatters from glass to glass by 0.6 to 1.2 V, depending on the layer, so only the mean of many is a prediction. A state's shares are as our DFT code divides it among the atoms, and another division would give other shares.", "caution": "Some of these results are doubtful; see the notes after them.", "zero_of_the_shifts": "The blank only adds HfO₂ to HfO₂, which should shift nothing, yet its vacuum step lies 0.26 ± 0.05 V from that of the stack with no layer, for an unknown cause. So the zero of these shifts is unsure by about that much, and those from the blank were mostly more negative than the measured ones. This layer's mean shift is negative from the blank and positive from the stack with no layer, so the calculation doesn't show which way it moves a threshold.", "threshold_shift_of_all_cells_V": {"mean": -0.151, "standard_error": 0.07, "cells": 128, "mean_from_the_stack_with_no_layer": 0.113}, "r2SCAN": {"vacuum_step_hafnia_less_silica_eV": -0.515, "slab_gap_eV": 2.962, "highest_filled_state_shares": {"Si": 0.0, "O": 0.96, "Hf": 0.04, "Nb": 0.0, "Dy": 0.0}, "lowest_empty_state_shares": {"Si": 0.02, "O": 0.33, "Hf": 0.04, "Nb": 0.62, "Dy": 0.0}, "threshold_shift_V": -1.337, "largest_force_left_eV_per_angstrom": 0.101, "dopants": {"Dy": {"effective_coordination_number": 5.36, "oxygen_bond_angstrom": 2.253, "share_of_its_oxygens_on_Si": 0.42, "share_of_its_oxygens_on_Hf": 0.5}, "Nb": {"effective_coordination_number": 4.78, "oxygen_bond_angstrom": 1.923, "share_of_its_oxygens_on_Si": 0.26, "share_of_its_oxygens_on_Hf": 0.68}}, "Si_O_Si_bridges": 42, "oxygens_on_one_Si": 12, "O_O_bonds": 0}, "structure_from_the_learned_potentials": {"cell_angstrom": [10.5, 10.5, 29.0], "elements": "Si Si Si O O O O O Si O O O O O O O O O Si O Si O O O Si O O O O O Si O Si O O Si Si O Si Si Si O O O Si O O O Si O O Si O Si Si O O O O O O O O Si O O O Si Si O Si Si Hf O O Hf Hf O Hf O O O O O O Hf O Hf O Hf Hf O O Hf Hf O O O O Hf O O Hf O O O O Hf Hf Hf O Hf O O O O O Hf O O O O O Hf O Hf Hf O Hf O O O Hf O Hf O O O O O Hf O O O O Nb O O Dy O Nb Nb O O O O O Nb O O Nb O O O O Dy O O O Nb", "tags": "10100011001001011011010010101011010110001111011001101101000110010101100012212221222112122222121212221112112111221111212111212122111122222121112111111111111111111111111111", "positions_angstrom": [[6.344, 9.177, 10.216], [5.356, 6.507, 5.621], [5.676, 1.372, 8.897], [4.18, 5.397, 5.46], [1.628, 4.806, 5.388], [1.114, 8.47, 7.555], [5.342, 1.859, 10.408], [2.2, 4.764, 11.876], [8.049, 5.33, 5.832], [6.78, 2.412, 8.285], [6.081, 1.942, 15.73], [6.089, 2.103, 5.769], [2.906, 4.525, 7.684], [1.191, 0.058, 12.31], [0.042, 10.028, 5.756], [7.328, 3.449, 10.795], [4.874, 3.697, 12.078], [6.75, 5.894, 5.027], [2.935, 5.602, 8.916], [6.016, 10.398, 14.164], [1.043, 8.726, 5.963], [5.464, 7.99, 9.548], [2.514, 9.02, 5.403], [9.442, 9.755, 8.089], [0.098, 1.786, 9.242], [4.476, 9.098, 7.307], [9.791, 0.761, 10.292], [7.927, 3.803, 6.341], [3.87, 0.602, 12.778], [8.487, 1.21, 6.538], [8.867, 3.839, 10.446], [0.801, 9.198, 10.055], [0.017, 8.71, 8.713], [9.722, 3.624, 11.769], [3.513, 2.834, 5.747], [0.744, 0.162, 10.792], [9.837, 0.744, 15.298], [0.571, 7.324, 5.302], [4.574, 1.642, 6.12], [4.758, 7.742, 8.141], [6.085, 2.762, 11.556], [10.347, 1.106, 16.828], [6.316, 10.398, 9.15], [6.658, 2.061, 12.939], [0.358, 5.767, 5.741], [1.53, 1.427, 10.006], [9.174, 8.195, 13.062], [5.62, 6.753, 7.203], [9.351, 6.058, 8.267], [1.547, 5.955, 9.719], [9.682, 3.093, 9.22], [4.083, 9.208, 5.726], [3.993, 5.161, 10.088], [1.409, 6.121, 11.33], [9.804, 0.37, 6.96], [9.701, 7.399, 9.118], [4.896, 7.964, 5.002], [0.142, 5.61, 7.362], [4.504, 1.344, 7.725], [8.308, 1.01, 14.847], [2.083, 7.362, 12.172], [0.369, 1.413, 7.665], [4.37, 0.25, 5.302], [3.87, 4.88, 11.704], [9.456, 5.36, 5.006], [4.212, 6.052, 12.772], [3.315, 7.041, 8.307], [4.934, 9.925, 12.996], [6.793, 1.353, 14.396], [8.207, 6.273, 7.153], [3.06, 4.377, 6.061], [7.349, 2.369, 6.749], [5.392, 6.172, 16.558], [9.868, 5.232, 23.942], [6.371, 8.039, 23.998], [8.168, 0.054, 19.871], [1.122, 9.19, 23.567], [9.87, 10.482, 23.943], [8.119, 3.939, 23.571], [3.021, 4.086, 19.79], [1.12, 7.72, 22.176], [1.118, 5.196, 21.984], [2.869, 5.232, 23.938], [2.731, 0.358, 15.235], [9.731, 1.211, 20.131], [2.87, 1.356, 22.468], [1.424, 5.875, 14.392], [8.122, 9.189, 23.571], [6.367, 2.789, 23.998], [6.369, 1.353, 22.473], [1.119, 3.94, 23.566], [8.117, 2.468, 22.185], [6.347, 0.81, 20.421], [2.871, 6.606, 22.468], [8.069, 5.128, 19.907], [4.628, 10.445, 21.985], [6.338, 6.173, 20.317], [2.871, 8.042, 23.993], [4.625, 5.196, 21.986], [4.62, 3.94, 23.568], [7.064, 5.43, 15.635], [2.5, 6.564, 20.375], [9.85, 7.507, 18.473], [8.12, 7.719, 22.182], [8.602, 8.86, 19.031], [7.403, 6.211, 12.043], [8.119, 5.193, 21.988], [1.892, 5.091, 16.329], [10.358, 7.494, 14.492], [1.574, 9.779, 16.57], [4.622, 7.72, 22.18], [9.868, 1.354, 22.471], [9.981, 6.478, 20.231], [0.141, 4.21, 16.075], [3.662, 6.121, 15.483], [6.815, 3.637, 19.676], [8.119, 10.444, 21.988], [6.424, 2.519, 17.682], [6.369, 5.23, 23.945], [1.351, 5.98, 18.073], [4.722, 2.512, 18.882], [2.966, 3.51, 16.82], [1.118, 10.445, 21.984], [9.681, 2.382, 18.371], [9.873, 8.041, 23.994], [2.876, 7.7, 18.791], [4.623, 9.19, 23.569], [1.118, 2.469, 22.177], [1.155, 4.908, 19.905], [3.028, 1.253, 20.28], [3.232, 8.691, 16.975], [9.716, 3.964, 19.751], [6.371, 6.603, 22.472], [4.62, 2.47, 22.179], [9.869, 6.605, 22.47], [6.37, 10.48, 23.947], [2.871, 10.482, 23.937], [4.276, 6.326, 18.327], [2.868, 2.792, 23.992], [8.442, 5.998, 18.073], [4.972, 4.753, 19.615], [1.007, 8.669, 18.254], [9.87, 2.791, 23.995], [8.347, 3.49, 17.163], [5.642, 9.533, 11.634], [2.832, 2.436, 18.382], [10.27, 9.656, 15.327], [9.349, 5.629, 14.395], [4.966, 9.754, 16.218], [5.42, 0.325, 18.033], [2.188, 1.132, 13.622], [8.677, 7.215, 11.524], [7.821, 8.644, 10.531], [4.262, 8.679, 13.83], [0.244, 1.636, 14.283], [2.482, 0.729, 17.779], [10.384, 6.163, 11.788], [8.779, 5.234, 16.217], [1.748, 8.275, 14.873], [1.096, 3.068, 18.707], [3.054, 7.161, 13.856], [8.782, 5.291, 9.62], [6.005, 7.984, 16.516], [7.93, 1.264, 18.278], [5.685, 4.452, 17.634], [0.277, 3.986, 13.55], [4.013, 9.07, 19.674], [2.328, 2.906, 13.637], [9.821, 7.087, 16.389], [4.582, 0.314, 19.786]]}, "structure_after_r2SCAN": {"cell_angstrom": [10.5, 10.5, 29.0], "elements": "Si Si Si O O O O O Si O O O O O O O O O Si O Si O O O Si O O O O O Si O Si O O Si Si O Si Si Si O O O Si O O O Si O O Si O Si Si O O O O O O O O Si O O O Si Si O Si Si Hf O O Hf Hf O Hf O O O O O O Hf O Hf O Hf Hf O O Hf Hf O O O O Hf O O Hf O O O O Hf Hf Hf O Hf O O O O O Hf O O O O O Hf O Hf Hf O Hf O O O Hf O Hf O O O O O Hf O O O O Nb O O Dy O Nb Nb O O O O O Nb O O Nb O O O O Dy O O O Nb", "tags": "10100011001001011011010010101011010110001111011001101101000110010101100012212221222112122222121212221112112111221111212111212122111122222121112111111111111111111111111111", "positions_angstrom": [[6.359, 9.192, 10.163], [5.356, 6.507, 5.621], [5.673, 1.373, 8.878], [4.18, 5.397, 5.46], [1.628, 4.806, 5.388], [1.114, 8.47, 7.555], [5.296, 1.87, 10.365], [2.178, 4.79, 11.821], [8.049, 5.33, 5.832], [6.78, 2.412, 8.285], [6.058, 2.071, 15.561], [6.089, 2.103, 5.769], [2.906, 4.525, 7.684], [1.199, 0.073, 12.277], [0.042, 10.028, 5.756], [7.241, 3.518, 10.706], [4.822, 3.7, 12.05], [6.75, 5.894, 5.027], [2.931, 5.604, 8.9], [5.982, 10.462, 14.077], [1.043, 8.726, 5.963], [5.456, 8.0, 9.545], [2.514, 9.02, 5.403], [9.442, 9.755, 8.089], [0.058, 1.807, 9.23], [4.476, 9.098, 7.307], [9.765, 0.774, 10.277], [7.927, 3.803, 6.341], [3.87, 0.686, 12.641], [8.487, 1.21, 6.538], [8.796, 3.833, 10.386], [0.793, 9.227, 10.038], [0.017, 8.71, 8.713], [9.651, 3.595, 11.692], [3.513, 2.834, 5.747], [0.727, 0.19, 10.774], [9.825, 0.796, 15.131], [0.571, 7.324, 5.302], [4.574, 1.642, 6.12], [4.758, 7.742, 8.141], [6.034, 2.797, 11.489], [10.346, 1.141, 16.661], [6.326, 10.409, 9.1], [6.663, 2.086, 12.819], [0.358, 5.767, 5.741], [1.49, 1.483, 10.006], [9.134, 8.25, 12.902], [5.62, 6.753, 7.203], [9.351, 6.058, 8.267], [1.522, 5.936, 9.661], [9.601, 3.086, 9.149], [4.083, 9.208, 5.726], [3.992, 5.171, 10.06], [1.393, 6.142, 11.264], [9.804, 0.37, 6.96], [9.716, 7.392, 9.116], [4.896, 7.964, 5.002], [0.142, 5.61, 7.362], [4.504, 1.344, 7.725], [8.287, 1.067, 14.724], [2.087, 7.402, 12.037], [0.369, 1.413, 7.665], [4.37, 0.25, 5.302], [3.85, 4.905, 11.673], [9.456, 5.36, 5.006], [4.208, 6.097, 12.697], [3.315, 7.041, 8.307], [4.917, 10.001, 12.895], [6.776, 1.41, 14.284], [8.207, 6.273, 7.153], [3.06, 4.377, 6.061], [7.349, 2.369, 6.749], [5.359, 6.176, 16.381], [9.793, 5.272, 23.706], [6.296, 8.079, 23.761], [8.088, 0.083, 19.648], [1.046, 9.23, 23.33], [9.795, 10.522, 23.707], [8.043, 3.98, 23.335], [2.94, 4.114, 19.574], [1.045, 7.76, 21.94], [1.043, 5.236, 21.748], [2.793, 5.272, 23.701], [2.736, 0.424, 15.106], [9.663, 1.223, 19.918], [2.795, 1.397, 22.231], [1.385, 5.954, 14.244], [8.046, 9.229, 23.334], [6.291, 2.83, 23.762], [6.294, 1.393, 22.237], [1.044, 3.98, 23.33], [8.042, 2.509, 21.948], [6.269, 0.862, 20.182], [2.795, 6.646, 22.232], [8.002, 5.152, 19.681], [4.553, 10.486, 21.749], [6.277, 6.216, 20.08], [2.795, 8.082, 23.757], [4.55, 5.237, 21.75], [4.545, 3.98, 23.332], [7.019, 5.416, 15.424], [2.438, 6.596, 20.144], [9.786, 7.558, 18.252], [8.045, 7.759, 21.946], [8.537, 8.898, 18.808], [7.338, 6.27, 11.938], [8.044, 5.233, 21.751], [1.841, 5.109, 16.145], [10.323, 7.545, 14.319], [1.526, 9.836, 16.413], [4.547, 7.761, 21.943], [9.792, 1.394, 22.234], [9.91, 6.518, 19.996], [0.094, 4.238, 15.842], [3.61, 6.169, 15.338], [6.738, 3.664, 19.492], [8.044, 10.484, 21.752], [6.371, 2.542, 17.531], [6.294, 5.27, 23.709], [1.282, 6.035, 17.847], [4.638, 2.535, 18.684], [2.955, 3.545, 16.603], [1.043, 10.486, 21.748], [9.629, 2.417, 18.197], [9.798, 8.082, 23.758], [2.817, 7.742, 18.576], [4.548, 9.23, 23.332], [1.042, 2.509, 21.94], [1.076, 4.958, 19.684], [2.947, 1.321, 20.077], [3.181, 8.72, 16.771], [9.652, 3.979, 19.593], [6.296, 6.644, 22.235], [4.545, 2.511, 21.942], [9.794, 6.645, 22.233], [6.295, 10.52, 23.71], [2.796, 10.523, 23.7], [4.211, 6.349, 18.122], [2.792, 2.832, 23.756], [8.381, 6.044, 17.856], [4.902, 4.806, 19.43], [0.952, 8.714, 18.052], [9.795, 2.832, 23.759], [8.316, 3.54, 17.009], [5.69, 9.592, 11.575], [2.762, 2.506, 18.179], [10.246, 9.71, 15.145], [9.307, 5.685, 14.21], [4.945, 9.751, 16.078], [5.401, 0.388, 17.823], [2.206, 1.227, 13.527], [8.652, 7.212, 11.412], [7.841, 8.657, 10.412], [4.225, 8.753, 13.7], [0.226, 1.699, 14.122], [2.482, 0.755, 17.635], [10.375, 6.162, 11.743], [8.729, 5.273, 16.022], [1.712, 8.347, 14.708], [1.018, 3.188, 18.401], [3.024, 7.23, 13.748], [8.764, 5.307, 9.605], [5.989, 7.977, 16.363], [7.894, 1.29, 18.056], [5.644, 4.481, 17.46], [0.263, 4.044, 13.428], [3.956, 9.119, 19.434], [2.329, 3.004, 13.598], [9.74, 7.148, 16.184], [4.492, 0.378, 19.561]]}, "notes_on_the_results": {"known_limit": "Where our DFT code holds a lanthanide's 4f shell in the core, it uses pslibrary's PAW files with an added f projector. That projector was set by agreement with VASP, so a repeat in VASP isn't wholly independent. "}, "run_times": ["melt and quench of 2 cells with the learned potential PET-MAD, 64 runs (170 atoms): 2,602 to 6,623 s each on 4 vCPUs (AMD EPYC, Intel Xeon).", "r²SCAN relaxation in our DFT code, 128 runs (170 atoms): 112 to 731 s each on 16 vCPUs (AMD EPYC, Intel Xeon).", "HSE06 single point in our DFT code, 4 runs (170 atoms): 587 to 910 s each on 16 vCPUs (AMD EPYC, Intel Xeon)."]}